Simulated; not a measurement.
{"step": "MoCp2Cl2* → MoCpCl2* + (Cp)*", "covered_by": "(Cp)*, 3 in the cell, or 1.7 a nm²", "abbreviations": {"Cp": "cyclopentadienyl, C5H5"}, "face": "Mo(110)", "about": "Part of a network of reactions for the thermal atomic layer deposition of Mo on itself. The slab was cut from the crystal at rev-vdW-DF2's lattice (a = 3.149 Å), and is 6.7 Å thick, with its lowest 50% of atoms held. In rev-vdW-DF2's tests of this slab with Cl, CO and an adatom, a finer k-mesh than the energies' moved an energy of adsorption by up to 0.03 eV (1.5%), a wider cell (where the site was the same) by 0.02 eV (0.8%), and more held layers by 0.02 eV (0.9%), where the percentages are of those energies' mean size. ", "method": "Plane-wave PAW DFT in our DFT code. rev-vdW-DF2 made the structures and vibrations, from starts that learned potentials proposed, and r²SCAN+rVV10, optB88-vdW and RPBE are single points on those structures. optB88-vdW is close kin to rev-vdW-DF2, so their agreement shows little. RPBE has no dispersion, so it binds large fragments too weakly, to the slab and to each other. A star marks what is adsorbed. Energies are electronic, with no zero-point energy unless they say so. PET-MAD ran with D3 dispersion. The slab is Mo100, with its lowest 50 atoms held, in a cell of 1.75 nm² by 25 Å, with a dipole correction. Its k-mesh is 2×2 shifted for structures and 3×3 for energies, which are extrapolated from a Gaussian smearing of 0.2 eV. Each energy had a search for lower electronic states. rev-vdW-DF2's also tested for a magnet, and the other methods have spin only where it found one. In a bond or a structure the slab's atoms are marked (s) and the layer's (l), and z is from the slab's highest atom under the layer alone. Atoms count as bonded within 1.22 times the sum of their covalent radii plus 0.1 Å, and hollows of different stacking aren't told apart. Wavenumbers are with the slab held still, so by the reduced mass the stretch of a bond to one of its atoms is too low, by up to about half where that atom is much the lighter. The layer is held still too, so the stretch of a heavy atom's bond to one of its light atoms can be several times too low. The layer's copies are spectators, and whatever the equation names is added to them. Every structure has that same count, which stay whole on the slab but are arranged anew, and its energy is taken against the layer alone, as its own search arranged it, which needn't be the lowest way. What is added can squeeze the spectators into the rest of a small cell, which can cost more than on a wide face at this coverage. Only a metal atom that is added, bare or in a complex, may bond to spectators, and not if one of its ligands is their like. Any other bond to one counts as another species, and so as another step. Whether such a layer would form, or last at a process's temperature, isn't tested here. Each reactant and product is at its lowest found, in a cell of its own with the whole layer. But MoCp2Cl2* was sought by landing the free molecule, so a lower form may lie behind a barrier. A path may pass through such a form, and the values still count from the given one.", "the_layer_alone_in_rev-vdW-DF2": {"copies_by_their_bonds": {"C to 1 Mo; C to 2 Mo (×4)": 3}}, "search": "The learned potential PET-MAD began 64 scans, and refined the lowest. DFT tried 4 of its lowest paths, and a lower one may exist. Moves between sites, of the spectators too, are taken to be faster than the step.", "known_errors": ["Against 15 barriers of small molecules on Ru, Rh, Ir and NiAl, derived from measurements (three are those of functionals that match molecular beams, one of them RPBE), the mean absolute error was 0.41 eV (46% of the mean size) in rev-vdW-DF2, 0.50 (55%) in r²SCAN+rVV10, 0.35 (39%) in optB88-vdW and 0.16 (18%) in RPBE. On average rev-vdW-DF2 put the 7 from the gas 0.56 eV (77%) too low, the 5 splittings on the surface 0.29 eV (31%) too low and the 3 recombinations 0.28 eV (22%) too high. In rev-vdW-DF2, 29 differences between them of over 0.2 eV (0.87 on average) were 58% off, and 86% had the right sign. So rev-vdW-DF2 missed our pass mark (0.2 eV and 25%, with differences under 50% off and 85% right in sign). RPBE met it. Trends between faces are barely tested. No measured case had a halogen, a precursor or a large ligand, or was on Mo or a silicide.", "In all 26 whole reactions that were checked against tabulated enthalpies (of metal halides, carbonyls and RuO₄), all four methods put the way from the gaseous precursor to the film too far uphill, by a mean 1.6 to 1.9 eV a molecule (47% to 57% of the mean size). Their spread doesn't show this error, and how it's shared among the steps is unknown.", "That check is of clean faces. Among spectators only two values were checked, water's binding among O on Ru and CO's barrier to burning among O on Rh (with 0.44 of a layer, against the measured 0.5), and the mean absolute error was 0.18 eV (20% of the mean size) in rev-vdW-DF2, 0.33 (37%) in r²SCAN+rVV10, 0.18 (21%) in optB88-vdW and 0.27 (30%) in RPBE. These are too few for a pass.", "A lower arrangement may exist. A fragment that is no step's reactant has seldom had such a start.", "Of 161 random states and tops on covered faces, a search twice as long from another seed found one lower by over 0.1 eV for 29 (18%), by 1.12 eV at most, and only a higher one for 25. It found one for 1 of the 2 that had none.", "In 14 random cases with no spin in the narrower cells, VASP's r²SCAN+rVV10 gave the saddles' heights over their two ends within 0.008 eV of this program's on average (1.0% of their mean size), and 0.04 eV at worst."], "outcome": "On the lowest proposed path DFT couldn't converge this step's saddle, so the barrier is only an estimate, which may be too high or too low. The top is no stationary point: DFT relaxed it with its reacting coordinates held where PET-MAD's path was highest, and with springs on any other bond within the adsorbate that was about to part. Its distances from the slab were held too, as a first relaxation slid away from that point or was otherwise unsound. ", "in_rev-vdW-DF2": {"apart": {"MoCp2Cl2*": "C to 2 Mo (×3); C to 1 Mo (×2); H to 1 Mo; Cl to 2 Mo"}, "at_the_top": {"bonds_to_the_slab_Å": {"C2–Mo(s)": [2.36, 2.42], "C4–Mo(s)": [2.26, 2.56], "C6–Mo(s)": [2.22, 2.38], "C8–Mo(s)": [2.19], "H9–Mo(s)": [1.95], "C10–Mo(s)": [2.32, 2.51], "Cl22–Mo(s)": [2.51, 2.61, 2.97]}, "own_bonds_Å": {"C2–C4": 1.5, "Mo1–C6": 2.61, "C4–C6": 1.5, "Mo1–C8": 2.2, "C6–C8": 1.49, "C8–H9": 1.19, "C2–C10": 1.49, "C8–C10": 1.48, "Mo1–C12": 2.25, "Mo1–C14": 2.28, "C12–C14": 1.43, "Mo1–C16": 2.31, "C14–C16": 1.44, "Mo1–C18": 2.35, "C16–C18": 1.43, "Mo1–C20": 2.27, "C12–C20": 1.44, "C18–C20": 1.44, "Mo1–Cl22": 2.56, "Mo1–Cl23": 2.38}, "bader_charge_e": -1.78, "bader_charges_e": {"Mo1": 1.28, "C2": -0.27, "C4": -0.26, "C6": -0.39, "C8": -0.37, "C10": -0.25, "C12": -0.12, "C14": -0.13, "C16": -0.12, "C18": -0.15, "C20": -0.15, "Cl22": -0.66, "Cl23": -0.6}, "work_function_eV": {"the_layer_alone": 3.71, "with_it": 3.83}, "to_the_nearest_spectators_Å": ["H17–H(l) 2.15", "H5–H(l) 2.62", "Cl22–H(l) 2.77"]}}, "notes": ["The clean face's top is no saddle."], "doubts": ["The barrier to getting through the layer from the gas has no estimate here, and may be what limits this step.", "Some of these results are doubtful; see the notes after them."], "notes_on_the_results": {"doubts": ["In rev-vdW-DF2 1 of 5 starts of MoCp2Cl2* didn't stay as they were. The lowest of those became MoH(cyclo[CCHCHCHCH])(Cp)* + 2 Cl*, 4.20 eV below the given state, which may be short-lived.", "In rev-vdW-DF2 1 of 5 starts of MoCp2Cl2* on the clean face didn't stay as they were. The lowest of those became Mo(cyclo[CCHCHCHCH])CpCl* + Cl* + H*, 3.15 eV below the given state, which may be short-lived.", "On PET-MAD 28 of 64 starts of MoCp2Cl2* on the clean face broke up, so it may split as it lands. Its state is only the lowest that stayed whole."]}, "run_times": ["a search for a fragment's layers with the learned potential PET-MAD (190 atoms): 2,971 s on 16 vCPUs (AMD EPYC).", "anneals by molecular dynamics, and relaxations with a learned potential, and not DFT (130 atoms): 124 s on one shared H100.", "relaxations with a learned potential, and not DFT (130 atoms): 2 s on one shared H100.", "rev-vdW-DF2 relaxation of a slab in our DFT code, 4 runs (130 atoms): 155 to 189 s each on 16 vCPUs (AMD EPYC).", "rev-vdW-DF2 single point on a slab in our DFT code, with a search for lower electronic states, 2 runs (130 atoms): 88 to 773 s each on 16 vCPUs (AMD EPYC).", "a search for a fragment's poses with the learned potential PET-MAD (123 atoms): 696 s on 16 vCPUs (AMD EPYC).", "a search for a step's saddles with the learned potential PET-MAD, 2 runs (123 to 153 atoms): 5,632 to 6,213 s each on 16 vCPUs (AMD EPYC).", "a search for a fragment's poses among spectators with the learned potential PET-MAD (153 atoms): 1,119 s on 16 vCPUs (Intel Xeon).", "rev-vdW-DF2 search for a saddle and its ends in our DFT code, with the learned potential PET-MAD choosing the steps (153 atoms): 22,536 s on 16 vCPUs (Intel Xeon).", "r²SCAN+rVV10 single point on a slab in our DFT code, with a search for lower electronic states, 2 runs (130 to 153 atoms): 260 to 314 s each on 16 vCPUs (AMD EPYC).", "optB88-vdW single point on a slab in our DFT code, with a search for lower electronic states, 2 runs (130 to 153 atoms): 120 to 155 s each on 16 vCPUs (AMD EPYC).", "RPBE single point on a slab in our DFT code, with a search for lower electronic states, 2 runs (130 to 153 atoms): 71 to 158 s each on 16 vCPUs (AMD EPYC, Intel Xeon).", "rev-vdW-DF2 relaxation of a held top in our DFT code, with the learned potential PET-MAD choosing the steps (153 atoms): 310 s on 16 vCPUs (Intel Xeon).", "a run of our DFT code that needed more memory (153 atoms): 392 s on 16 vCPUs (AMD EPYC).", "rev-vdW-DF2 single point on a slab in our DFT code, with a search for lower electronic states (153 atoms): 592 s on 32 vCPUs (Intel Xeon).", "rev-vdW-DF2 force constants of an adsorbate by finite differences in our DFT code, 4 runs (153 atoms): 1,410 to 2,226 s each on 16 vCPUs (AMD EPYC, Intel Xeon)."]}